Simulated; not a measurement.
{"formula": "NaFe(AsO4)F", "space_group": "C2/c", "property": "band gap", "method": {"name": "HSE06, without phonons or spin–orbit coupling", "program": "dft", "known_error": "In our tests on 44 magnetic insulators of 3d metals, HSE06 missed the measured gap, mostly an edge of absorption, by 0.7 eV on average, and was usually too wide."}, "notes": ["Whether the gap is direct is judged in the zone of the magnetic cell, which is twice as large as the crystal's primitive cell and folds its bands.", "Excitations within a partly filled d shell can absorb light far below this gap.", "The remaining notes are on the crystal's structure and ground state.", "r²SCAN+U can choose the wrong magnetic order, or give one to a crystal that really has none."], "values": {"band_gap_eV": 3.83, "gap_type": "indirect, but nearly direct", "least_direct_gap_eV": 3.84, "sizes_of_the_largest_moments_within_atomic_spheres_μB": {"Fe": 4.08}}, "structure": {"cell": {"a": 6.723, "b": 8.735, "c": 7.353, "beta": 115.83}, "sites": [["Na", "4e", 0, 0.3333, 0.25], ["Fe", "4a", 0, 0, 0], ["As", "4e", 0, 0.686, 0.25], ["O", "8f", 0.1105, 0.2059, 0.6259], ["O", "8f", 0.1905, 0.433, 0.9168], ["F", "4e", 0, 0.079, 0.25]], "relaxed_in": "r²SCAN+U (U = 2.5 eV on Fe)", "starting_structure": "a calculated one from the Materials Project"}, "ground_state": {"method": "r²SCAN+U", "program": "dft", "energy_above_hull_meV_per_atom": 0, "band_gap_eV": 2.69, "magnetic_order": "antiferromagnetic"}, "run_times": {"this_property": ["HSE06 single point with band energies (32 atoms, 3×3×3 k-mesh, bands at 8 k-points, spin-polarised): 48 s on 16 vCPUs (AMD EPYC)."]}}